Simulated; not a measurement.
{"formula": "Ba5SrAu5", "space_group": "C2/m", "property": "relaxed structure and formation energy", "method": {"name": "r²SCAN", "program": "our DFT code", "known_error": "On alloys and other crystals with few anions or none in our tests, it missed measured formation enthalpies by 0.05 eV per atom and volumes by 1.5% on average. Its competing phases and elements may have used any of our builds. Put on one zero, their energies agreed within 0.13 meV per atom in nine of ten, but about one magnetic run in fifty ended in another state."}, "notes": ["A learned potential took the relaxation's first steps, and DFT finished it. No distortion of lower symmetry was looked for, except any that an order of spins or orbitals brings, so the crystal may be unstable against one.", "The values with spin–orbit coupling rest on a further run, with no atom moved. All the others leave it out. In our tests on six compounds, our DFT code and VASP differed by 0.01 eV per atom on average in the coupling's effect on the formation energy.", "The hull is built from a list of measured and predicted phases of these elements, in the same method. Most of those were relaxed by a learned potential and then loosely by DFT, which in a few left the potential's cell as it was.", "In our tests the cohesive energies of 22 transition metals missed by 0.4 eV per atom on average, and a compound carries its elements' errors in proportion.", "The states at the Fermi level are averaged over about 0.1 eV.", "A label such as Ba1 counts that element's sites, in the structure's order.", "The formation energy is relative to bcc Ba, fcc Sr (ferromagnetic in r²SCAN, unlike the real metal; the moments lower that metal by about 8 meV per Sr atom) and fcc Au.", "Our list of phases has no other structure of this formula, so none was compared."], "structure": {"cell": {"a": 14.807, "b": 6.574, "c": 9.35, "beta": 108.52}, "sites": [["Ba", "2a", 0, 0, 0], ["Ba", "4i", 0.3261, 0, 0.1719], ["Ba", "4i", 0.3292, 0, 0.6566], ["Sr", "2c", 0, 0, 0.5], ["Au", "2d", 0, 0.5, 0.5], ["Au", "4i", 0.1592, 0, 0.334], ["Au", "4i", 0.1634, 0, 0.8278]], "relaxed_in": "r²SCAN", "before_relaxation": {"source": "a calculated one from the Alexandria database", "space_group": "C2/m", "cell": {"a": 14.972, "b": 6.635, "c": 9.434, "beta": 108.54}, "sites": [["Ba", "2a", 0, 0, 0], ["Ba", "4i", 0.3257, 0, 0.1717], ["Ba", "4i", 0.3295, 0, 0.6577], ["Sr", "2c", 0, 0, 0.5], ["Au", "2d", 0, 0.5, 0.5], ["Au", "4i", 0.159, 0, 0.3344], ["Au", "4i", 0.163, 0, 0.8279]]}}, "values": {"formation_energy_eV_per_atom": -0.703, "energy_above_hull_meV_per_atom": 35, "cohesive_energy_eV_per_atom": 3.35, "band_gap_eV": 0.0, "states_at_fermi_level_per_eV_per_atom": 0.62, "unenhanced_sommerfeld_coefficient_mJ_per_K2_per_mol_of_atoms": 1.47, "density_g_per_cm3": 6.77, "volume_Å3_per_atom": 39.23, "magnetic_order": "none", "formation_energy_with_spin_orbit_eV_per_atom": -0.689, "band_gap_with_spin_orbit_eV": 0.0, "states_at_fermi_level_with_spin_orbit_per_eV_per_atom": 0.6, "dimensions_of_bonding": 3, "is_polar": false, "nearest_neighbours_Å": {"Sr–Au": 3.21, "Ba–Au": 3.26}, "neighbours": {"Ba1": "4 Au (2 at 3.26 and 2 at 3.31 Å) [square]", "Ba2 and Ba3": "5 Au at 3.26 to 3.35 Å [square pyramid]", "Sr": "6 Au (2 at 3.21, 2 at 3.25 and 2 at 3.29 Å) [octahedron]", "Au1": "2 Sr at 3.29 Å and 4 Ba (2 at 3.30 and 2 at 3.32 Å)", "Au2 and Au3": "1 Sr at 3.21 to 3.25 Å and 5 Ba at 3.26 to 3.35 Å"}, "lowest_mixture_of_other_formulas": [{"formula": "BaAu", "space_group": "Pnma", "share_of_atoms": 0.424, "formation_energy_eV_per_atom": -0.789, "structure_is_from": "the Materials Project"}, {"formula": "Ba3Au2", "space_group": "R-3", "share_of_atoms": 0.303, "formation_energy_eV_per_atom": -0.657, "structure_is_from": "the Materials Project"}, {"formula": "Ba2Sr3Au4", "space_group": "P2_1/c", "share_of_atoms": 0.273, "formation_energy_eV_per_atom": -0.75, "structure_is_from": "Alexandria"}], "energy_above_that_mixture_meV_per_atom": 35}, "notes_on_the_results": {"notes": ["The relaxed crystal is itself among the listed phases, one from Alexandria.", "No lower state came from starting with parallel or opposed spins."]}, "run_times": {"relaxation_and_ground_state": ["The learned potential PET-MAD, first guess at the structure, which DFT may not use (11 atoms): 14 s on 4 vCPUs (AMD EPYC).", "Our DFT code, r²SCAN single point, 2 runs (11 atoms): 16 s (72 k-points, light settings) and 34 s (30 k-points, spin-polarised) on 4 vCPUs (AMD EPYC).", "Our DFT code, r²SCAN single point, 8 runs (11 atoms, 72 k-points, spin-polarised, light settings): 9 to 22 s each on 16 vCPUs (AMD EPYC), summing to 2.0 min.", "Our DFT code, r²SCAN relaxation, 2 runs (11 atoms): 13 s (108 k-points, 4 steps) and 26 s (240 k-points, 3 steps) on 16 vCPUs (AMD EPYC).", "Our DFT code, r²SCAN single point with band energies (11 atoms, 120 k-points, bands at 154 k-points): 31 s on 16 vCPUs (AMD EPYC).", "Our DFT code, r²SCAN single point with density of states (11 atoms, 50 k-points, 400-point k-mesh for the density of states): 16 s on 16 vCPUs (AMD EPYC).", "Our DFT code, r²SCAN+SOC single point with density of states (11 atoms, 50 k-points, 400-point k-mesh for the density of states): 61 s on 16 vCPUs (AMD EPYC).", "Together these used 75 vCPU-minutes."]}}